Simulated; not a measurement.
{"formula": "BaNdGaO4", "space_group": "P2_12_12_1", "property": "point defect", "of": {"defect": "N on O's site", "site": ["O", "4a", 0.1648, 0.7504, 0.4707]}, "method": {"name": "HSE06 supercell at one k-point, with the atoms held where r²SCAN left them after a search in PBEsol, and corrected for its size", "program": "VASP 6.6.1, with our DFT code for the band gap and the permittivities, and pydefect 0.10.1 for the correction"}, "notes": ["Each charge's spin was chosen at a k-point that splits degenerate levels, and in PBEsol unless another came close there, so a higher one may be the true one. Only the nearest neighbours are listed, so longer bonds may be left out.", "The remaining notes are on the crystal's structure and ground state.", "Nd is calculated as trivalent, with its 4f electrons held in the core, so their moment and levels are left out. Its PAW file is pslibrary's, regenerated with an added f projector that was set by agreement with VASP.", "The gap in r²SCAN is usually too narrow, but the 4f levels that are left out, above all Pr's and Tb's, can really lie inside a wide gap, and make the real one narrower still."], "caution": "Some of these results are doubtful; see the notes after them.", "structure": {"cell": {"a": 5.861, "b": 7.113, "c": 9.942}, "sites": [["Ba", "4a", 0.0058, 0.0797, 0.4211], ["Nd", "4a", 0.0136, 0.2476, 0.7996], ["Ga", "4a", 0.0134, 0.5347, 0.4172], ["O", "4a", 0.0009, 0.9017, 0.9227], ["O", "4a", 0.1648, 0.7504, 0.4707], ["O", "4a", 0.2436, 0.4469, 0.3036], ["O", "4a", 0.2445, 0.9859, 0.183]], "relaxed_in": "r²SCAN", "starting_structure": "a measured one from the Crystallography Open Database"}, "values": {"host_band_gap_eV": 5.47, "stable_charges": null, "transition_levels": [{"charges": "+3/+2", "above_valence_band_eV": 0.72, "below_conduction_band_eV": 4.75}, {"charges": "+2/0", "above_valence_band_eV": null, "below_conduction_band_eV": null}, {"charges": "0/-1", "above_valence_band_eV": 2.15, "below_conduction_band_eV": 3.33}]}, "ground_state": {"method": "r²SCAN", "program": "our DFT code", "energy_above_hull_meV_per_atom": 0, "magnetic_order_without_4f_moments": "none"}, "notes_on_the_results": {"notes": ["Charges from +3 to −1 were calculated, in a supercell of 112 atoms whose images lie 12.2 Å apart. There, at one mean-value k-point, away from Γ, VASP relaxed 19 defect structures with PBEsol, and then, with r²SCAN, the best at each charge that the defect held. A relaxation stops, often at its first step in the second functional, once it is predicted to gain under 4 meV more in the first or 8 meV in the second, and that gain is counted. One that runs out of steps may have up to 50 meV left. The size correction (after Kumagai and Oba) uses a static permittivity of 17.2 to 19.2 by axis. Of three sites it is on the one that is lowest at a charge of −1, by 0.19 and 0.33 eV in PBEsol. Its other charges were started only there, and on another site its levels may differ. Of the four sites that O has, only three were calculated.", "VASP then ran HSE06 on five of the defect's structures and on the perfect cell, with the atoms held. Those are the states that were stable in r²SCAN or might become so, and the hybrid hasn't tested any other charge. The valence-band top is the perfect cell's highest level, moved by r²SCAN's step from its k-point to the true top, and the gap of 5.5 eV is HSE06's by our DFT code. The 4f electrons of Nd are held in the core, so any band edge, level or trapping that they would bring is left out.", "The study in r²SCAN has these doubts. The closed shell at a charge of +1 came out unstable beside a stable open one, from whose structure it wasn't started. So a lower form or spin of it may have been missed, and its energy and levels aren't settled. The hybrid ran only on its structures, so a level beside a charge of +1 isn't settled here either.", "As the Fermi level rises through the gap, the defect's charge seems to go from +3 to +2, then 0, then −1. (+3/+2) lies 0.72 eV above the valence-band top and 4.75 eV below the conduction-band bottom. (+2/0) isn't settled, and came out 1.97 eV above the valence-band top and 3.50 eV below the conduction-band bottom. It takes more than one electron at once (negative U), and there the charge +1 lies 0.20 eV higher. (0/−1) lies 2.15 eV above the valence-band top and 3.33 eV below the conduction-band bottom.", "Counting from the valence-band top, the study from r²SCAN's energies, in the same gap, has (+3/+2) at 0.82 eV; (+2/0) at 1.77 eV; (0/−1) at 2.21 eV. Not all of that study's levels are settled.", "At a charge of −1, it has 2 Ga at 1.91 to 2.27 Å, 2 Nd at 2.48 to 2.52 Å and 1 Ba at 2.67 Å, where O had 1 Ga at 1.85 Å, 2 Nd at 2.51 to 2.54 Å and 1 Ba at 2.57 Å, and lies 0.3 Å off the site. At a charge of 0, with one unpaired electron and 78% of the atoms' spin on one N, it has 2 Ga at 1.94 to 2.49 Å, 2 Nd at 2.56 Å and 1 Ba at 2.68 Å, where O had 1 Ga at 1.85 Å, 2 Nd at 2.51 to 2.54 Å and 1 Ba at 2.57 Å. At a charge of +2, with one unpaired electron and 91% of the atoms' spin on one N and one O, it has 1 O at 1.40 Å, 1 Ga at 1.89 Å and 1 Nd at 2.41 Å, where O had 1 Ga at 1.85 Å, 2 Nd at 2.51 to 2.54 Å and 1 Ba at 2.57 Å (of which 1 Ba is now 3.02 Å away and 1 Nd is now 3.60 Å away), and lies 1.0 Å off the site, and one Ga atom has moved 0.7 Å off its site. At a charge of +3, with two unpaired electrons and 84% of the atoms' spin on one N and one O, it has 1 O at 1.29 Å, 1 Ga at 1.98 Å and 1 Nd at 2.52 Å, where O had 1 Ga at 1.85 Å, 2 Nd at 2.51 to 2.54 Å and 1 Ba at 2.57 Å (of which 1 Ba is now 3.40 Å away and 1 Nd is now 3.87 Å away), and lies 1.4 Å off the site, and one Ga atom has moved 0.8 Å off its site.", "At a charge of +3, HSE06 leaves a force of 2.2 eV/Å, net of any in the perfect cell, on an atom, so that state might gain up to some tenths of an eV by relaxing.", "HSE06 often makes so wide a gap too narrow, by a few tenths of an eV or, in the widest, by over 2 eV, so levels may lie further from one edge or both than is given, and one just inside the true gap may be missed."], "on_the_method": {"known_error": "Only two deep acceptors' levels were checked, which were 0.06 and 0.13 eV deeper than measured."}}, "run_times": {"this_property": ["Our DFT code, r²SCAN single point (28 atoms, 24 k-points): 18 s on 4 vCPUs (AMD EPYC).", "Our DFT code, HSE06 single point with band energies (28 atoms, 18 k-points, bands at 2 k-points): 4.8 min on 16 vCPUs (Intel Xeon).", "Our DFT code, r²SCAN single point with band energies (28 atoms, 60 k-points, bands at 4 k-points): 39 s on 4 vCPUs (AMD EPYC).", "Our DFT code, r²SCAN DFPT Γ-point phonons, permittivity and Born charges with their ground state (28 atoms, 24 k-points, 96-point k-mesh for the field's response in a reduced basis): 17 min on 16 vCPUs (AMD EPYC).", "pydefect, finite-size charge corrections, 24 runs: 2 to 4 s each on 4 vCPUs, summing to 67 s.", "Its runs, timed or not, include those on the perfect crystal, and the semilocal search for the defect's structures."]}}